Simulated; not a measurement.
{"series": "The ions of WHₙF3, in the gas", "what_changes": "the number of H ligands, n", "about": "These values are gathered from the members' own records, and the series may have further members that aren't given here. A pair of members is compared in the methods that have both. The methods disagree on it if two put it in opposite orders, each by more than any stated margin, and it's otherwise too close to tell if one is within that margin. Signs are counted likewise. A percentage is null where the mean size is within the margin. Agreement between methods doesn't show that they're right.", "quantities": [{"quantity": "the vertical ionisation energy, in eV", "methods_and_checks": ["Single points in PySCF, in a triple-zeta basis with diffuse functions (quadruple zeta for CCSD(T)), on ωB97X-D3(BJ) structures, with a shared spin–orbit shift and, unless the value is vertical, zero-point energy. A member may never have been made. The check that follows covers only the members that are marked as within it. On 24 measured vertical ionisation energies of transition metals' compounds (d⁰ and d¹⁰ halides and oxides, metallocenes and two carbonyls), ωB97M-V is off by a mean of 0.22 eV (2.3%), which passes the limit of 5% that was set beforehand, as do its trends."], "members": [{"member": "WF3", "note": "The doublet of WF3 lies too close to its quartet to be sure of its spin.", "ωB97M-V": 9.07, "PBE0-D3(BJ)": 9.12, "r²SCAN-D4": 8.92, "B2GP-PLYP-D3(BJ)": 9.0, "CCSD(T)": 9.04}, {"member": "WHF3", "ωB97M-V": 9.1, "PBE0-D3(BJ)": 9.08, "r²SCAN-D4": 8.89, "B2GP-PLYP-D3(BJ)": 9.0, "CCSD(T)": 9.04}, {"member": "WH2F3", "ωB97M-V": 9.05, "PBE0-D3(BJ)": 8.97, "r²SCAN-D4": 8.73, "B2GP-PLYP-D3(BJ)": 8.89, "CCSD(T)": 8.9}], "agreement": {"margin": 0.05, "all methods": {"on_each_member's_sign": {"agree": 3, "disagree": 0}, "on_each_pair's_order": {"agree": 0, "disagree": 0, "too_close_to_tell": 3}}, "PBE0-D3(BJ) against ωB97M-V": {"on_each_member's_sign": {"agree": 3, "disagree": 0}, "on_each_pair's_order": {"agree": 0, "disagree": 0, "too_close_to_tell": 3}, "mean_difference": -0.0167, "mean_absolute_difference_as_percent_of_the_mean_size": 0.6, "mean_absolute_difference_in_changes_between_members_as_percent_of_their_mean_size": null}, "r²SCAN-D4 against ωB97M-V": {"on_each_member's_sign": {"agree": 3, "disagree": 0}, "on_each_pair's_order": {"agree": 0, "disagree": 0, "too_close_to_tell": 3}, "mean_difference": -0.227, "mean_absolute_difference_as_percent_of_the_mean_size": 2.5, "mean_absolute_difference_in_changes_between_members_as_percent_of_their_mean_size": null}, "B2GP-PLYP-D3(BJ) against ωB97M-V": {"on_each_member's_sign": {"agree": 3, "disagree": 0}, "on_each_pair's_order": {"agree": 0, "disagree": 0, "too_close_to_tell": 3}, "mean_difference": -0.11, "mean_absolute_difference_as_percent_of_the_mean_size": 1.2, "mean_absolute_difference_in_changes_between_members_as_percent_of_their_mean_size": null}, "CCSD(T) against ωB97M-V": {"on_each_member's_sign": {"agree": 3, "disagree": 0}, "on_each_pair's_order": {"agree": 0, "disagree": 0, "too_close_to_tell": 3}, "mean_difference": -0.08, "mean_absolute_difference_as_percent_of_the_mean_size": 0.9, "mean_absolute_difference_in_changes_between_members_as_percent_of_their_mean_size": null}}}, {"quantity": "the adiabatic ionisation energy, in eV", "methods_and_checks": ["Single points in PySCF, in a triple-zeta basis with diffuse functions (quadruple zeta for CCSD(T)), on ωB97X-D3(BJ) structures, with a shared spin–orbit shift and, unless the value is vertical, zero-point energy. A member may never have been made. Each ion has the lowest form that any start reached. Other isomers weren't searched for, and may lie lower. The check that follows covers only the members that are marked as within it. On 23 measured adiabatic ionisation energies of transition metals' compounds (small oxides, carbonyls, Cp compounds and three monofluorides), ωB97M-V is off by a mean of 0.22 eV (2.9%), which passes the limit of 5% that was set beforehand, as do its trends."], "members": [{"member": "WF3", "note": "The methods disagree on the spin of WF3⁺: the triplet is lower in PBE0-D3(BJ) and B2GP-PLYP-D3(BJ), by up to 0.09 eV. The relaxed WF3⁺ is taken as the singlet in every method. The spin–orbit shift, which is only rough for a transition metal's ions, is 0.30 eV for this value. Its own record has more doubts.", "ωB97M-V": 8.37, "PBE0-D3(BJ)": 8.52, "r²SCAN-D4": 8.28, "B2GP-PLYP-D3(BJ)": 8.43, "CCSD(T)": 8.51}, {"member": "WHF3", "ωB97M-V": 8.66, "PBE0-D3(BJ)": 8.61, "r²SCAN-D4": 8.45, "B2GP-PLYP-D3(BJ)": 8.59, "CCSD(T)": 8.66}, {"member": "WH2F3", "ωB97M-V": 8.68, "PBE0-D3(BJ)": 8.58, "r²SCAN-D4": 8.4, "B2GP-PLYP-D3(BJ)": 8.55, "CCSD(T)": 8.6}], "agreement": {"margin": 0.05, "all methods": {"on_each_member's_sign": {"agree": 3, "disagree": 0}, "on_each_pair's_order": {"agree": 2, "disagree": 0, "too_close_to_tell": 1}}, "PBE0-D3(BJ) against ωB97M-V": {"on_each_member's_sign": {"agree": 3, "disagree": 0}, "on_each_pair's_order": {"agree": 2, "disagree": 0, "too_close_to_tell": 1}, "mean_difference": 0.0, "mean_absolute_difference_as_percent_of_the_mean_size": 1.2, "mean_absolute_difference_in_changes_between_members_as_percent_of_their_mean_size": 80.6}, "r²SCAN-D4 against ωB97M-V": {"on_each_member's_sign": {"agree": 3, "disagree": 0}, "on_each_pair's_order": {"agree": 2, "disagree": 0, "too_close_to_tell": 1}, "mean_difference": -0.193, "mean_absolute_difference_as_percent_of_the_mean_size": 2.3, "mean_absolute_difference_in_changes_between_members_as_percent_of_their_mean_size": 61.3}, "B2GP-PLYP-D3(BJ) against ωB97M-V": {"on_each_member's_sign": {"agree": 3, "disagree": 0}, "on_each_pair's_order": {"agree": 2, "disagree": 0, "too_close_to_tell": 1}, "mean_difference": -0.0467, "mean_absolute_difference_as_percent_of_the_mean_size": 1.0, "mean_absolute_difference_in_changes_between_members_as_percent_of_their_mean_size": 61.3}, "CCSD(T) against ωB97M-V": {"on_each_member's_sign": {"agree": 3, "disagree": 0}, "on_each_pair's_order": {"agree": 2, "disagree": 0, "too_close_to_tell": 1}, "mean_difference": 0.02, "mean_absolute_difference_as_percent_of_the_mean_size": 0.9, "mean_absolute_difference_in_changes_between_members_as_percent_of_their_mean_size": 71.0}}}, {"quantity": "the adiabatic electron affinity, in eV", "methods_and_checks": ["Single points in PySCF, in a triple-zeta basis with diffuse functions (quadruple zeta for CCSD(T)), on ωB97X-D3(BJ) structures, with a shared spin–orbit shift and, unless the value is vertical, zero-point energy. A member may never have been made. Each ion has the lowest form that any start reached. Other isomers weren't searched for, and may lie lower. The check that follows covers only the members that are marked as within it. On 36 measured adiabatic electron affinities of transition metals' compounds (mostly oxides and carbonyls, with only two halides), ωB97M-V is off by a mean of 0.20 eV (9.8%), which passes the limit of 12% that was set beforehand, as do its trends."], "members": [{"member": "WF3", "note": "The doublet of WF3 lies too close to its quartet to be sure of its spin.", "ωB97M-V": 1.26, "PBE0-D3(BJ)": 1.09, "r²SCAN-D4": 1.11, "B2GP-PLYP-D3(BJ)": 1.25, "CCSD(T)": 1.31}, {"member": "WHF3", "note": "The methods disagree on the spin of WHF3⁻: the quartet is lower in PBE0-D3(BJ), by up to 0.02 eV. The relaxed WHF3⁻ is taken as the doublet in every method.", "ωB97M-V": 1.48, "PBE0-D3(BJ)": 1.27, "r²SCAN-D4": 1.29, "B2GP-PLYP-D3(BJ)": 1.44, "CCSD(T)": 1.55}, {"member": "WH2F3", "note": "The triplet of WH2F3⁻ lies too close to its singlet to be sure of its spin. In ωB97M-V, WH2F3⁻ is a mixture of spins (⟨S²⟩ is 0.32, against 0.00 for a pure singlet), and no energy is corrected for that.", "ωB97M-V": 2.23, "PBE0-D3(BJ)": 2.05, "r²SCAN-D4": 2.05, "B2GP-PLYP-D3(BJ)": 2.12, "CCSD(T)": 2.27}], "agreement": {"margin": 0.05, "all methods": {"on_each_member's_sign": {"agree": 3, "disagree": 0}, "on_each_pair's_order": {"agree": 3, "disagree": 0}}, "PBE0-D3(BJ) against ωB97M-V": {"on_each_member's_sign": {"agree": 3, "disagree": 0}, "on_each_pair's_order": {"agree": 3, "disagree": 0}, "mean_difference": -0.187, "mean_absolute_difference_as_percent_of_the_mean_size": 11.3, "mean_absolute_difference_in_changes_between_members_as_percent_of_their_mean_size": 4.1}, "r²SCAN-D4 against ωB97M-V": {"on_each_member's_sign": {"agree": 3, "disagree": 0}, "on_each_pair's_order": {"agree": 3, "disagree": 0}, "mean_difference": -0.173, "mean_absolute_difference_as_percent_of_the_mean_size": 10.5, "mean_absolute_difference_in_changes_between_members_as_percent_of_their_mean_size": 4.1}, "B2GP-PLYP-D3(BJ) against ωB97M-V": {"on_each_member's_sign": {"agree": 3, "disagree": 0}, "on_each_pair's_order": {"agree": 3, "disagree": 0}, "mean_difference": -0.0533, "mean_absolute_difference_as_percent_of_the_mean_size": 3.2, "mean_absolute_difference_in_changes_between_members_as_percent_of_their_mean_size": 10.3}, "CCSD(T) against ωB97M-V": {"on_each_member's_sign": {"agree": 3, "disagree": 0}, "on_each_pair's_order": {"agree": 3, "disagree": 0}, "mean_difference": 0.0533, "mean_absolute_difference_as_percent_of_the_mean_size": 3.2, "mean_absolute_difference_in_changes_between_members_as_percent_of_their_mean_size": 3.1}}}, {"quantity": "the peak of the total cross section for ionisation by electrons, in Å²", "methods_and_checks": ["The binary-encounter-Bethe (BEB) model, on PySCF's Hartree–Fock orbitals with its threshold moved to DFT's ionisation energy, or on G₀W₀'s levels from ωB97X-D3(BJ). Both have core potentials beyond Ne. On 1 measured peak cross section of a transition metal's compound, BEB on Hartree–Fock's levels is off by 0.30 Å² (2.0%), but that is too few to judge."], "members": [{"member": "WF3", "note": "The doublet of WF3 lies too close to its quartet to be sure of its spin.", "BEB on Hartree–Fock's levels": 7.23, "BEB on G₀W₀'s levels": 8.54}, {"member": "WHF3", "BEB on Hartree–Fock's levels": 7.49, "BEB on G₀W₀'s levels": 8.83}, {"member": "WH2F3", "BEB on Hartree–Fock's levels": 7.52, "BEB on G₀W₀'s levels": 9.0}], "agreement": {"BEB on G₀W₀'s levels against BEB on Hartree–Fock's levels": {"on_each_member's_sign": {"agree": 3, "disagree": 0}, "on_each_pair's_order": {"agree": 3, "disagree": 0}, "mean_difference": 1.38, "mean_absolute_difference_as_percent_of_the_mean_size": 18.6, "mean_absolute_difference_in_changes_between_members_as_percent_of_their_mean_size": 58.6}}}, {"quantity": "the mean static electronic polarisability, in Å³", "methods_and_checks": ["ωB97M-V without its VV10 term, in PySCF, with all electrons in x2c-TZVPPall and diffuse functions. The polarisability is the electronic part alone, from the dipole in small static fields. The check that follows covers only the members that are marked as within it. On 16 measured polarisabilities (of hydrides, halides, three metallocenes and OsO4), ωB97M-V is off by a mean of 0.31 Å³ (3.6%), which passes the limit of 6% that was set beforehand, as do its trends."], "members": [{"member": "WF3", "note": "The doublet of WF3 lies too close to its quartet to be sure of its spin.", "ωB97M-V": 5.88}, {"member": "WHF3", "ωB97M-V": 5.91}, {"member": "WH2F3", "ωB97M-V": 6.43}]}]}